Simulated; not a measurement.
{"formula": "Cd2SbCl", "space_group": "I-42d", "property": "refractive index and optical absorption", "method": {"name": "r²SCAN+rVV10 by independent particles, moved to HSE06's gap, without excitons, local fields, phonons or spin–orbit coupling", "program": "dft", "known_error": "In our tests on 54 crystals with direct gaps over 1.2 eV, it missed the refractive index measured below the gap by 3% on average, while Abbe numbers were about a quarter too high, and absorption near the edge was often only half the measured."}, "notes": ["If p, d or f levels of Sb form a band edge, spin–orbit coupling mixes them, which can shrink the spread between polarisations.", "The onsets share the error of HSE06's gap. In our tests on 31 oxides and halides of Zn, Cd, Ga, In, Ge, Sn or Sb, HSE06's gap was nearly always narrower than the measured one, by 0.55 eV on average.", "The remaining notes are on the crystal's structure and ground state.", "Without spin–orbit coupling, a narrow gap in r²SCAN+rVV10 of a compound of Sb, Te, Hg or Tl can be too wide as well as too narrow."], "caution": "Some of these results are doubtful; see the notes after them.", "values": {"refractive_index_at_long_wavelengths": 2.68, "electronic_permittivity": 7.21, "refractive_index_at_589_nm": 3.03, "refractive_index_at_589_nm_by_polarisation": {"across c": 2.89, "along c": 3.28}, "birefringence_at_long_wavelengths": 0.269, "birefringence_at_589_nm": 0.39, "abbe_number": null, "onset_of_direct_absorption_at_1_per_μm_eV": 1.3, "onset_above_band_gap_eV": 0.25, "onset_of_direct_absorption_at_10_per_μm_eV": 2.44, "direct_absorption_at_589_nm_per_μm": 7.2, "efficiency_of_an_ideal_solar_cell_0.5_μm_thick_by_direct_absorption_percent": 25.3}, "structure": {"cell": {"a": 6.125, "c": 13.637}, "sites": [["Cd", "8d", 0.2402, 0.25, 0.125], ["Sb", "4a", 0, 0, 0], ["Cl", "4b", 0, 0, 0.5]], "relaxed_in": "r²SCAN+rVV10", "starting_structure": "a guess, made by putting other elements into a known structure and scaling its cell"}, "ground_state": {"method": "r²SCAN+rVV10", "program": "dft", "energy_above_hull_meV_per_atom": 103, "magnetic_order": "none"}, "notes_on_the_results": {"notes": ["Every transition is moved up by 0.36 eV, which makes the least direct gap 1.21 eV, as in HSE06. The band gap in HSE06 is 1.05 eV, and without phonons nothing is absorbed between the two.", "The transition across r²SCAN+rVV10's least direct gap, at Γ, is allowed: its Kane energy 2|p|²/m is 2.47 eV, as a mean over polarisations (0.00 across c and 7.4 along c). Another strong transition lies only 0.14 eV higher, and isn't counted.", "Some polarisation reaches 1 per μm at 1.23 eV, and at 1.37 eV all of them do, a spread of 0.14 eV. By axis, it is first reached at 1.37 eV across c and 1.23 eV along c.", "Up to 8 eV, the mean ε₂, smoothed by 0.1 eV, has peaks of 8.1 at 2.9 eV, 9.4 at 4.0 eV and 7.7 at 4.7 eV.", "Light of 589 nm lies above the direct gap, so the index there is the real part of a complex one, which we haven't tested and which can change fast with the wavelength. The mean index rises by 0.4223 from 656 to 486 nm, for an Abbe number of 4.8, which doesn't count, since the crystal absorbs at or near those wavelengths.", "Sunlight (AM1.5G) offers 45.6 mA/cm² above the band gap of 1.05 eV, of which a film 500 nm thick on a mirror, with no reflection at its front, absorbs 36.5 by direct transitions. With only the radiative loss of a perfect absorber with that gap, a film's efficiency would be 25.3%.", "Spin–orbit coupling, which is left out, narrows the least direct gap by 0.07 eV, and may move the onsets by as much."]}, "run_times": {"this_property": ["HSE06 single point with band energies (8 atoms, 75 k-points, bands at 5 k-points): 41 s on 16 vCPUs (Intel Xeon).", "r²SCAN+rVV10 single point with independent-particle optics (8 atoms, 147 k-points, 107 bands, k·p interpolation between the k-points): 87 s on 4 vCPUs (Intel Xeon).", "r²SCAN+rVV10 single point with independent-particle optics (8 atoms, 147 k-points, 1 k-point for the optics, 14 empty bands): 36 s on 4 vCPUs (AMD EPYC).", "Together these used 19 vCPU-minutes."]}}